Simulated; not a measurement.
{"formula": "Ca2Pt2Ga3Sn", "space_group": "Cm", "property": "relaxed structure and formation energy", "method": {"name": "r²SCAN", "program": "our DFT code", "known_error": "On alloys and other crystals with few anions or none in our tests, it missed measured formation enthalpies by 0.05 eV per atom and volumes by 1.5% on average. Its competing phases and elements may have used one too. Put on one zero, their energies agreed within 0.13 meV per atom in nine of ten, but about one magnetic run in fifty ended in another state."}, "notes": ["A learned potential took the relaxation's first steps, and DFT finished it. No distortion of lower symmetry was looked for, except any that an order of spins or orbitals brings, so the crystal may be unstable against one.", "The values with spin–orbit coupling rest on a further run, with no atom moved. All the others leave it out. In our tests on six compounds, our DFT code and VASP differed by 0.01 eV per atom on average in the coupling's effect on the formation energy.", "The hull is built from a list of measured and predicted phases of these elements, in the same method. Most of those were relaxed by a learned potential and then loosely by DFT, which in a few left the potential's cell as it was.", "In our tests the cohesive energies of 22 transition metals missed by 0.4 eV per atom on average, and a compound carries its elements' errors in proportion.", "The states at the Fermi level are averaged over about 0.1 eV.", "A label such as Ca1 counts that element's sites, in the structure's order.", "The formation energy is relative to fcc Ca, fcc Pt, α-Ga and grey Sn.", "Our list of phases has no other structure of this formula, so none was compared.", "r²SCAN puts grey tin, the reference for Sn, about 0.1 eV per atom too far below white tin, the metal (against the real difference in Mehl et al., arXiv:2010.07168). So a metal's formation energy can be about 0.1 eV too high for each Sn atom, as our fit to measured intermetallics also finds, with a wide scatter. That changes its energy above the hull only where elemental Sn is a competing phase."], "structure": {"cell": {"a": 10.451, "b": 4.306, "c": 7.087, "beta": 90.29}, "sites": [["Ca", "2a", 0, 0, 0], ["Ca", "2a", 0.145, 0, 0.5268], ["Pt", "2a", 0.2779, 0, 0.0144], ["Pt", "2a", 0.8579, 0, 0.531], ["Ga", "2a", 0.4244, 0, 0.7192], ["Ga", "2a", 0.7131, 0, 0.8275], ["Ga", "2a", 0.7211, 0, 0.2159], ["Sn", "2a", 0.4371, 0, 0.319]], "relaxed_in": "r²SCAN", "before_relaxation": {"source": "a calculated one from the Open Quantum Materials Database", "space_group": "Cm", "cell": {"a": 10.481, "b": 4.326, "c": 7.214, "beta": 90.35}, "sites": [["Ca", "2a", 0, 0, 0], ["Ca", "2a", 0.1426, 0, 0.527], ["Pt", "2a", 0.2782, 0, 0.0123], ["Pt", "2a", 0.8554, 0, 0.5291], ["Ga", "2a", 0.4247, 0, 0.7185], ["Ga", "2a", 0.7124, 0, 0.8248], ["Ga", "2a", 0.7193, 0, 0.2148], ["Sn", "2a", 0.436, 0, 0.3173]]}}, "values": {"formation_energy_eV_per_atom": -0.84, "energy_above_hull_meV_per_atom": 8, "cohesive_energy_eV_per_atom": 4.25, "band_gap_eV": 0.0, "states_at_fermi_level_per_eV_per_atom": 0.33, "unenhanced_sommerfeld_coefficient_mJ_per_K2_per_mol_of_atoms": 0.77, "density_g_per_cm3": 8.31, "volume_Å3_per_atom": 19.93, "magnetic_order": "none", "formation_energy_with_spin_orbit_eV_per_atom": -0.828, "band_gap_with_spin_orbit_eV": 0.0, "states_at_fermi_level_with_spin_orbit_per_eV_per_atom": 0.33, "dimensions_of_bonding": 3, "is_polar": true, "nearest_neighbours_Å": {"Pt–Ga": 2.6, "Pt–Sn": 2.72, "Ca–Pt": 2.91}, "neighbours": {"Ca1": "3 Pt (1 at 2.91 and 2 at 3.17 Å), 8 Ga at 3.03 to 3.50 Å, 2 Sn at 3.19 Å and 1 Ca at 3.69 Å [1 more Pt at 3.63 Å]", "Ca2": "3 Pt (1 at 3.00 and 2 at 3.10 Å), 7 Ga at 3.11 to 3.44 Å, 3 Sn (2 at 3.39 and 1 at 3.40 Å) and 1 Ca at 3.69 Å", "Pt1": "5 Ga (1 at 2.60, 2 at 2.61 and 2 at 2.65 Å), 1 Sn at 2.72 Å and 3 Ca (1 at 2.91 and 2 at 3.17 Å)", "Pt2": "4 Ga (1 at 2.60, 2 at 2.62 and 1 at 2.65 Å), 2 Sn at 2.75 Å and 3 Ca (1 at 3.00 and 2 at 3.10 Å)", "Ga1": "3 Pt (1 at 2.60 and 2 at 2.62 Å), 1 Sn at 2.84 Å, 5 Ca (2 at 3.03, 1 at 3.22 and 2 at 3.44 Å) and 3 Ga (1 at 3.11 and 2 at 3.18 Å)", "Ga2": "3 Pt (1 at 2.60 and 2 at 2.61 Å), 4 Ga (1 at 2.75, 1 at 3.11 and 2 at 3.18 Å) and 5 Ca (2 at 3.11, 1 at 3.23 and 2 at 3.33 Å)", "Ga3": "3 Pt at 2.65 Å, 1 Ga at 2.75 Å, 3 Sn (1 at 3.06 and 2 at 3.20 Å) and 5 Ca (2 at 3.18, 1 at 3.30 and 2 at 3.50 Å)", "Sn": "3 Pt (1 at 2.72 and 2 at 2.75 Å), 4 Ga (1 at 2.84, 1 at 3.06 and 2 at 3.20 Å) and 5 Ca (2 at 3.19, 2 at 3.39 and 1 at 3.40 Å)"}, "lowest_mixture_of_other_formulas": [{"formula": "Ca2Pt3Ga5", "space_group": "Ibam", "share_of_atoms": 0.625, "formation_energy_eV_per_atom": -0.875, "structure_is_by_analogy": true}, {"formula": "CaPtGaSn", "space_group": "Cmc2_1", "share_of_atoms": 0.25, "formation_energy_eV_per_atom": -0.829, "structure_is_from": "OQMD"}, {"formula": "CaSn", "space_group": "Cmcm", "share_of_atoms": 0.125, "formation_energy_eV_per_atom": -0.75, "structure_is_from": "the Materials Project"}], "energy_above_that_mixture_meV_per_atom": 8}, "notes_on_the_results": {"notes": ["The relaxed crystal is itself among the listed phases, one from OQMD.", "No moments survive from a start with parallel spins."]}, "run_times": {"relaxation_and_ground_state": ["The learned potential PET-MAD, first guess at the structure, which DFT may not use (8 atoms): 9 s on 4 vCPUs (Intel Xeon).", "Our DFT code, r²SCAN single point, 3 runs (8 atoms): from 18 s (225 k-points, light settings) to 29 s (225 k-points, spin-polarised, light settings) on 4 vCPUs (AMD EPYC), summing to 68 s.", "Our DFT code, r²SCAN single point (8 atoms, 576 k-points): 17 s on 16 vCPUs (AMD EPYC).", "Our DFT code, r²SCAN relaxation, 2 runs (8 atoms, 5 steps): 17 s (240 k-points) and 29 s (576 k-points) on 16 vCPUs (AMD EPYC).", "Our DFT code, r²SCAN single point with band energies (8 atoms, 288 k-points, bands at 377 k-points): 31 s on 16 vCPUs (AMD EPYC).", "Our DFT code, r²SCAN single point with density of states (8 atoms, 108 k-points, 864-point k-mesh for the density of states): 18 s on 16 vCPUs (AMD EPYC).", "Our DFT code, r²SCAN+SOC single point with density of states (8 atoms, 108 k-points, 864-point k-mesh for the density of states): 55 s on 16 vCPUs (AMD EPYC).", "Together these used 50 vCPU-minutes."]}}